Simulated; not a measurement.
{"formula": "K3VO2(SO4)2", "space_group": "P2_1", "property": "Bader charges", "method": {"name": "r²SCAN, with Bader's analysis of the density", "program": "our DFT code", "known_error": "In our tests on over 100 crystals, our DFT code's and VASP's mean charges of an element differed by 0.01 e in the median, and by about 0.3 e at most, in perchlorates, where our DFT code's match a calculation with all the electrons."}, "notes": ["Sites are numbered by element in the order of the structure's list, and are given only where an element's atoms differ by 0.05 e or more.", "A Bader charge is not an oxidation state: in a salt it's usually smaller, and in an alloy it also counts how the atoms share the space.", "Our own script averages the atoms' charges, and gives any maximum of the density on a bond between two like atoms of a non-metal or metalloid to those atoms.", "The remaining notes are on the crystal's structure and ground state.", "In a chromate or an alkali metal's vanadate, the gap in r²SCAN can be too wide, as four were by 15 to 23% in our tests."], "structure": {"cell": {"a": 7.369, "b": 7.23, "c": 10.007, "beta": 104.27}, "sites": [["K", "2a", 0.0128, 0, 0.2333], ["K", "2a", 0.2856, 0.5651, 0.4508], ["K", "2a", 0.4157, 0.2628, 0.0901], ["V", "2a", 0.2497, -0.0112, 0.6462], ["S", "2a", 0.0525, 0.9662, 0.8452], ["S", "2a", 0.4642, 0.2995, 0.7537], ["O", "2a", 0.0572, 0.1334, 0.7586], ["O", "2a", 0.0788, 0.9517, 0.5121], ["O", "2a", 0.1198, 0.0033, 0.9912], ["O", "2a", 0.1294, 0.3751, 0.1923], ["O", "2a", 0.1938, 0.8403, 0.7964], ["O", "2a", 0.3268, 0.2379, 0.6162], ["O", "2a", 0.3611, 0.8499, 0.2794], ["O", "2a", 0.3783, 0.4535, 0.81], ["O", "2a", 0.4224, 0.8598, 0.6267], ["O", "2a", 0.4768, 0.1321, 0.8406]], "relaxed_in": "r²SCAN", "starting_structure": "a calculated one from the Materials Project"}, "values": {"mean_charges_e": {"K": 0.9, "V": 2.24, "S": 4.04, "O": -1.3}, "charges_of_unlike_sites_e": {"O1": -1.42, "O2": -0.9, "O3": -1.42, "O4": -1.43, "O5": -1.34, "O6": -1.32, "O7": -1.42, "O8": -1.43, "O9": -0.92, "O10": -1.43}, "mean_basin_volumes_Å3": {"K": 20.1, "V": 7.0, "S": 3.6, "O": 17.5}}, "ground_state": {"method": "r²SCAN", "program": "our DFT code", "energy_above_hull_meV_per_atom": 7, "magnetic_order": "none"}, "notes_on_the_results": {"notes": ["The basins leave out 4% of the cell, where the density is under 0.001 electrons per bohr³."]}, "run_times": {"this_property": ["Our DFT code, r²SCAN single point with Bader charges (32 atoms, 72 k-points): 35 s on 16 vCPUs (AMD EPYC)."]}}